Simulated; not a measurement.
{"formula": "CoNi2Zn", "space_group": "P4/mmm", "property": "magnetic moments under pressure", "method": {"name": "r²SCAN, from cells of slightly less and more volume with the shape and atoms relaxed, at 0 K", "program": "dft", "known_error": "In our tests of r²SCAN on three strongly magnetic metals, the net moment's fall with pressure was within 12% of the measured one in two of them, but three times too small in YFe₂, and in 29 crystals whose d ln m/d ln V was 1 or more, another meta-GGA found no magnetic order in half, and typically differed by a factor of two in the rest."}, "notes": ["The remaining notes are on the crystal's structure and ground state.", "r²SCAN puts the magnetic metals Cr, Fe and Co too low in energy beside many of their compounds, so one that has been made can seem unstable, most of all where that element is among its competing phases.", "r²SCAN can give a metal moments that are too large, or that the real one lacks, and can choose the wrong order."], "structure": {"cell": {"a": 2.536, "c": 6.92}, "sites": [["Co", "1a", 0, 0, 0], ["Ni", "2h", 0.5, 0.5, 0.2404], ["Zn", "1b", 0, 0, 0.5]], "relaxed_in": "r²SCAN", "starting_structure": "a calculated one from the Alexandria database"}, "values": {"log_moment_slope_with_log_volume": 0.67, "hydrostatic_bulk_modulus_GPa": 185}, "ground_state": {"method": "r²SCAN", "program": "dft", "energy_above_hull_meV_per_atom": 42, "magnetic_order": "antiferromagnetic"}, "notes_on_the_results": {"notes": ["With 2% less and more volume (steps of 0.02 in ln V), and the shape and atoms relaxed, in the same magnetic order, the pressure changes by +3.88 and −3.53 GPa, which is a bulk modulus of 185 GPa. Each 1% of volume changes a by 0.36% and c by 0.28%.", "The integral of the spin density's size, which is 0.91 μB per atom, changes by −1.41% when squeezed and by +1.28% when stretched, so d ln m/d ln V is 0.67."]}, "run_times": {"this_property": ["r²SCAN relaxation in a fixed cell, 5 runs (8 atoms, 968 k-points, spin-polarised): from 8 s to 19 s (both of those: 1 step) on 16 vCPUs, summing to 70 s."]}}